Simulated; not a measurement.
{"formula": "Ba2SrTi2O7", "space_group": "I4/mmm", "property": "Seebeck coefficient against doping and temperature", "of": {"carriers": "holes"}, "method": {"name": "Boltzmann equation at a constant relaxation time, on r²SCAN's bands with spin–orbit coupling", "program": "The DFT code and BoltzTraP2 26.3.1", "known_error": "In our only tests with gaps over 1 eV in r²SCAN, on three oxides and TiCoSb, whose gaps reach 2.2 eV, it fell short of all 14 measured coefficients, typically by a third. Our checks add no k-points between the lines that a note describes, so a value can occasionally be off by several times what they show, above all where many bands cross near an edge, as in a supercell."}, "notes": ["Each mass is that of one parabolic band with as many holes and the same conductivity or Seebeck coefficient.", "The values without an axis are for grains of all orientations side by side.", "While one sign of carrier conducts, the coefficient depends on how the relaxation time changes with energy, and not on its length. The second set of values has scattering in proportion to the density of states, which in doped crystals missed measurements by more, nearly always falling short, and sometimes had the wrong sign.", "Doping only moves the Fermi level in the static crystal's bands, which is crude at 10²¹ per cm³. Phonon drag and polarons are left out, and whether the crystal can be so doped or so heated isn't calculated.", "The remaining notes are on the crystal's structure and ground state.", "The gap in r²SCAN is typically 20 to 30% too narrow, by our tests."], "caution": "Some of these results are doubtful; see the notes after them.", "values": {"net_doping_per_cm3": [1e+18, 1e+19, 1e+20, 1e+21], "seebeck_coefficient_microvolt_per_K": {"300 K": [796, 597, 399, 201], "600 K": [855, 657, 458, 260], "900 K": [888, 690, 491, 293]}, "seebeck_coefficient_with_scattering_by_density_of_states_microvolt_per_K": {"300 K": [806, 608, 410, 218], "600 K": [862, 664, 465, 266], "900 K": [884, 686, 487, 287]}, "seebeck_coefficient_by_axis_microvolt_per_K": {"a": {"300 K": [799, 600, 402, 204], "600 K": [854, 655, 457, 258], "900 K": [885, 687, 488, 290]}, "c": {"300 K": [774, 576, 377, 176], "600 K": [868, 669, 471, 278], "900 K": [908, 710, 512, 314]}}, "conductivity_over_relaxation_time_1e18_per_ohm_m_s": {"300 K": [0.0058, 0.058, 0.58, 5.7], "600 K": [0.0059, 0.059, 0.59, 5.9], "900 K": [0.006, 0.06, 0.6, 6.0]}, "conductivity_over_relaxation_time_by_axis_1e18_per_ohm_m_s": {"a": {"300 K": [0.0077, 0.077, 0.77, 7.6], "600 K": [0.0078, 0.078, 0.78, 7.8], "900 K": [0.0079, 0.079, 0.79, 7.9]}, "c": {"300 K": [0.0021, 0.021, 0.21, 1.9], "600 K": [0.002, 0.02, 0.2, 2.0], "900 K": [0.0022, 0.022, 0.22, 2.2]}}, "fermi_level_below_the_valence_band_top_eV": {"300 K": [-0.18, -0.12, -0.06, 0.01], "600 K": [-0.41, -0.29, -0.17, -0.04], "900 K": [-0.64, -0.46, -0.28, -0.09]}, "conductivity_mass_in_electron_masses": {"300 K": [4.8, 4.8, 4.8, 4.9], "600 K": [4.8, 4.8, 4.8, 4.8], "900 K": [4.7, 4.7, 4.7, 4.7]}, "seebeck_mass_in_electron_masses": {"300 K": [10, 10, 10, 9.7], "600 K": [8.2, 8.2, 8.2, 7.9], "900 K": [7.1, 7.1, 7.1, 6.9]}, "highest_power_factor_over_relaxation_time_1e10_W_per_m_K2_s": {"300 K": 23, "600 K": 40, "900 K": 52}, "doping_at_that_power_factor_per_cm3": {"300 K": 1e+21, "600 K": 1e+21, "900 K": 1e+21}, "seebeck_coefficient_at_that_power_factor_microvolt_per_K": {"300 K": 201, "600 K": 260, "900 K": 293}, "gap_of_these_bands_eV": 2.35}, "structure": {"cell": {"a": 3.965, "c": 21.178}, "sites": [["Ba", "4e", 0, 0, 0.1826], ["Sr", "2a", 0, 0, 0], ["Ti", "4e", 0, 0, 0.4075], ["O", "2b", 0, 0, 0.5], ["O", "4e", 0, 0, 0.3149], ["O", "8g", 0, 0.5, 0.0908]], "relaxed_in": "r²SCAN", "starting_structure": "a calculated one, made by putting other elements into a structure from the Materials Project or the Crystallography Open Database and relaxing it with the learned potential PET-OMat"}, "ground_state": {"method": "r²SCAN", "program": "dft", "energy_above_hull_meV_per_atom": 10, "magnetic_order": "none"}, "notes_on_the_results": {"notes": ["The bands have a gap of 2.35 eV, against a gap of 2.35 eV without spin–orbit coupling.", "Within 0.3 eV of their top, the valence bands have maxima at the zone-boundary point k = (0.5, 0, 0.5) (2 valleys), at the zone-boundary point k = (0.5, 0.5, 0) (2 valleys, 0.01 eV lower), at the zone-boundary point k = (0.5, 0.5, 0) (one valley, 0.07 eV lower), at the zone-boundary point k = (0.5, 0.5, 0.5) (2 valleys, 0.09 eV lower) and further off at other points. Here k is in the reciprocal axes of the conventional cell. Valleys with a barrier of under 15 meV between them count as one. Where two bands cross, the interpolation can make the crossing look like a valley.", "The sums count the calculated bands' states within 1.2 eV of the band edges, with BoltzTraP2's limit on the Fermi function's argument (fd._FD_XMAX) set to 60. For the second set, our script finds the mean squared velocity at each energy in bins of 0.005 meV, on up to eight randomly shifted k-meshes.", "BoltzTraP2 interpolated the bands from 720 k-points that symmetry leaves distinct, and misses further points near the edges by about 1 meV. The crystal's lattice planes lie up to 10.6 Å apart, so each k-point near a band edge was put on a line of 16 across the zone, at right angles to those planes. As a check, the sums were repeated with lines of half as many, and with a Fourier series that is smoother from one line to the next, each time with other random shifts. That changes the given tables of Seebeck coefficients and conductivities by 3% or less, with a coefficient's size taken as at least 86 μV/K and at most 500.", "The highest power factor is sought among the dopings of 10¹⁷ to 10²¹ per cm³ that give the coefficient the carriers' own sign, and leave the Fermi level within 0.5 eV of the gap. At 300, 600 and 900 K it is still rising at one of those limits."]}, "run_times": {"this_property": ["r²SCAN+SOC single point with band energies, 3 runs (12 atoms, 64 k-points): from 9 s (bands at 41 k-points) to 26 s (bands at 167 k-points) on 16 vCPUs (AMD EPYC), summing to 45 s.", "r²SCAN+SOC single point with band energies, 3 runs (12 atoms, 64 k-points): from 60 s (bands at 175 k-points) to 2.9 min (bands at 174 k-points) on 4 vCPUs (Intel Xeon), summing to 6.0 min.", "BoltzTraP2, band interpolation and Boltzmann transport, 3 runs (12 atoms, 13 bands): from 17 s (398 irreducible k-points) to 27 s (720 irreducible k-points) on 4 vCPUs (AMD EPYC), summing to 62 s.", "BoltzTraP2, band interpolation and search for valleys (12 atoms, 13 bands, 203 irreducible k-points): 3 s on 4 vCPUs (AMD EPYC).", "Together these used 40 vCPU-minutes."]}}